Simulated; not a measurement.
{"formula": "CrSi2", "space_group": "P6_222", "property": "relaxed structure and ground state", "method": {"name": "vdW-DF2", "program": "VASP 6.6.1", "in_general": "The crystal is relaxed with density functional theory in VASP, a plane-wave PAW code, using vdW-DF2, a nonlocal van der Waals functional, with spin. DFT starts from a learned potential's guess (PET-MAD or PET-OMat) where that lies near the starting structure, and from the starting structure too where the guess goes far. A few collinear magnetic orders are tried wherever a moment survives, and the relaxation keeps the starting symmetry unless such an order lowers it. All this is at 0 K, for perfectly ordered crystals, without zero-point energy, spin–orbit coupling or a Hubbard U. VASP gives the energies, forces and stresses, and our own optimiser moves the atoms and the cell, with the stress corrected for the finite cutoff."}, "structure": {"cell": {"a": 4.493, "c": 6.443}, "sites": [["Cr", "3c", 0.5, 0, 0], ["Si", "6i", 0.1659, 0.3318, 0]], "relaxed_in": "vdW-DF2", "starting_structure": "a measured one from the Crystallography Open Database", "before_relaxation": {"space_group": "P6_222", "cell": {"a": 4.422, "c": 6.351}, "sites": [["Cr", "3c", 0.5, 0, 0], ["Si", "6i", 0.1667, 0.3334, 0]]}}, "values": {"volume_Å3_per_atom": 12.51, "density_g_per_cm3": 4.78, "formation_energy_eV_per_atom": 0.111, "band_gap_eV": 0.37, "least_direct_gap_eV": 0.49, "magnetic_order": "none"}, "measured": ["Measured at an unlisted temperature: a = 4.422 Å and c = 6.351 Å (Arkiv foer Kemi, Mineralogi och Geologi, A 11, 1, 1934; COD 1010033). Cells that old were often given in kX units, and so may be 0.2% too short. The relaxed volume is 4.7% larger. In the measured cell, the relaxed fractional coordinates put every atom within 0.01 Å of its measured place."], "notes_on_the_results": {"notes": ["Relaxed CrSi₂: space group P6_222, 9 atoms in the primitive cell, 12.51 Å³ per atom, 4.78 g/cm³", "Neighbours: Cr has 10 Si (4 at 2.51, 4 at 2.59 and 2 at 2.60 Å). Si has 5 Si (2 at 2.51, 1 at 2.58 and 2 at 2.60 Å) and 5 Cr (2 at 2.51, 2 at 2.59 and 1 at 2.60 Å). The shortest Cr–Cr distance is 3.11 Å.", "Formation energy: 0.111 eV per atom, from antiferromagnetic bcc Cr (space group Im-3m) and Si (space group Fd-3m).", "Magnetism: no moments survive from a start with parallel spins.", "Band gap (vdW-DF2): 0.37 eV, indirect, from L to M. The least direct gap is 0.49 eV, at L."]}, "run_times": {"this_calculation": ["VASP, vdW-DF2 single point, 3 runs (9 atoms): from 32 s (48 k-points, spin-polarised, light settings) to 84 s (245 k-points) on 16 vCPUs (Intel Xeon), summing to 2.7 min.", "The learned potential PET-OMat, finite-difference Hessian to precondition DFT's relaxation (9 atoms): 11 s on 4 vCPUs (Intel Xeon).", "VASP, vdW-DF2 relaxation (9 atoms, 100 k-points, 4 steps): 2.5 min on 16 vCPUs (Intel Xeon).", "VASP, vdW-DF2 single point with band energies (9 atoms, 245 k-points, bands at 131 k-points): 2.8 min on 16 vCPUs (Intel Xeon).", "Together these used 2.2 vCPU-hours."]}}